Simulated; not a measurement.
{"formula": "C8H18O12U", "space_group": "P-1", "property": "orbital make-up of the electronic states", "method": {"name": "r²SCAN+rVV10, with Löwdin's projections of the states", "program": "our DFT code", "known_error": "In our tests on 61 crystals, our DFT code and VASP agreed within 0.05 eV on a centre and 1 point on a share nine times in ten, but another choice of orbitals often changes a share by 10 to 60% of itself, and typically moves a centre by 0.1 eV, or by 0.3 for an early metal's d and 0.7 for a metal's p."}, "notes": ["Our DFT code projects the states on free atoms' orbitals, made orthogonal by Löwdin's method, and our own script averages over energy, so counts and shares are approximate.", "A shell's centre is the mean energy of the middle 80% of its filled states, over all its element's atoms, and its marks are the means around their 10% and 90% points. Its count includes its share of the bonds, so a formally empty shell has one too.", "What a shell has below the lowest energy that is counted, as in the 2s bands of N, O and F, is left out, so its count can be short.", "Energies are from the valence-band top, and states are counted down to −12 eV. A shell may have gaps between its marks, so its centre is a mean and needn't be a level. Weight in a distant band can pull a mark far out, and the centre too.", "In reality the 5f states of U are much changed by spin–orbit coupling and by correlation, which are left out, so their figures are only a rough guide.", "The shares of the highest filled and the lowest empty state are means over any states that are degenerate with them. Those within 0.3 eV can differ, since a flatter band nearby can outweigh that state.", "The rest of the states lies in shells that aren't named, such as most elements' outer s, or in no orbital, as between the atoms. Most metals' empty p shells aren't projected on, so their neighbours' counts and shares take in part of that weight.", "The d shell of U is wide enough to take in part of the neighbours' states, so its weight in the filled states can be too high.", "The remaining notes are on the crystal's structure and ground state.", "In a crystal of molecules, the gap in r²SCAN+rVV10 was typically 35 to 45% narrower than by G₀W₀ in our tests.", "With spin–orbit coupling a gap in r²SCAN+rVV10 is usually too narrow, so it needn't be nearer the real one than the gap without."], "values": {"filled_shells": {"U 6d": {"electrons_per_atom": 1.7, "centre_eV": -3.13, "lower_mark_eV": -5.8, "upper_mark_eV": -1.5}, "U 5f": {"electrons_per_atom": 2.6, "centre_eV": -1.46, "lower_mark_eV": -3.6, "upper_mark_eV": -0.4}, "H 1s": {"electrons_per_atom": 0.5, "centre_eV": -4.37, "lower_mark_eV": -8.1, "upper_mark_eV": -2.4}, "C 2p": {"electrons_per_atom": 2.5, "centre_eV": -4.09, "lower_mark_eV": -6.0, "upper_mark_eV": -1.9}, "O 2p": {"electrons_per_atom": 4.6, "centre_eV": -2.84, "lower_mark_eV": -6.9, "upper_mark_eV": -0.5}}, "shares_within_0.3_eV_of_the_valence_band_top_percent": {"O 2p": 86, "C 2p": 9, "H 1s": 2, "U 5f": 1, "the rest": 2}, "shares_within_0.3_eV_of_the_conduction_band_bottom_percent": {"U 5f": 97, "O 2p": 2}, "shares_of_the_highest_filled_state_percent": {"O 2p": 86, "C 2p": 9, "H 1s": 2, "the rest": 2}, "shares_of_the_lowest_empty_state_percent": {"U 5f": 98, "O 2p": 1}}, "structure": {"cell": {"a": 6.859, "b": 7.479, "c": 7.948, "alpha": 92.88, "beta": 116, "gamma": 98.61}, "sites": [["U", "1a", 0, 0, 0], ["H", "2i", 0.0539, 0.4193, 0.7362], ["H", "2i", 0.1898, 0.5675, 0.6346], ["H", "2i", 0.1916, 0.2006, 0.5291], ["H", "2i", 0.2533, 0.4911, 0.2146], ["H", "2i", 0.3398, 0.5224, 0.8663], ["H", "2i", 0.344, 0.0285, 0.5433], ["H", "2i", 0.3588, 0.1421, 0.754], ["H", "2i", 0.4478, 0.2195, 0.2744], ["H", "2i", 0.5006, 0.139, 0.1137], ["C", "2i", 0.1186, 0.7027, 0.8349], ["C", "2i", 0.1775, 0.5414, 0.7641], ["C", "2i", 0.3475, 0.1578, 0.615], ["C", "2i", 0.4683, 0.7, 0.374], ["O", "2i", 0.0726, 0.8935, 0.2081], ["O", "2i", 0.0723, 0.306, 0.1734], ["O", "2i", 0.2525, 0.8539, 0.9034], ["O", "2i", 0.3653, 0.5922, 0.2122], ["O", "2i", 0.3799, 0.1646, 0.1404], ["O", "2i", 0.4175, 0.6806, 0.5031]], "relaxed_in": "r²SCAN+rVV10", "starting_structure": "a measured one from the Crystallography Open Database"}, "ground_state": {"method": "r²SCAN+rVV10", "program": "our DFT code", "energy_above_hull_meV_per_atom": 90, "magnetic_order": "none"}, "notes_on_the_results": {"notes": ["The remaining notes are on the crystal's structure and ground state.", "Its volume ends 9% smaller than in the measured structure from which it began. The calculation leaves out thermal and zero-point expansion."]}, "run_times": {"this_property": ["Our DFT code, r²SCAN+rVV10 single point with density of states (39 atoms, 4×4×4 k-mesh, 576-point k-mesh for the density of states): 70 s on 16 vCPUs (AMD EPYC)."]}}